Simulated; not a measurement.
{"formula": "Tl3Bi2PuS6", "space_group": "C2/m", "property": "band gap", "method": {"name": "HSE06, without phonons or spin–orbit coupling", "program": "dft", "known_error": "We have no test on such magnets, and in our tests on four magnetic dioxides of actinides HSE06 missed the measured gap by 0.3 eV on average."}, "notes": ["Whether the gap is direct is judged in the zone of the magnetic cell, which is twice as large as the crystal's primitive cell and folds its bands.", "Spin–orbit coupling, which is left out, may narrow or close this gap.", "In our tests on 266 insulators with bismuth, it took 0.45 eV off the gap in the median, and up to 1.7.", "HSE06 with spin–orbit coupling isn't set up here for magnets.", "The remaining notes are on the crystal's structure and ground state.", "A partly filled 5f shell has several states in r²SCAN, and a calculation can end in one that is up to 0.1 eV per atom above the lowest, with another gap and another ranking of the magnetic orders.", "r²SCAN puts the filled 5f levels of plutonium too high and the empty ones too low, so the real gap may be much wider than r²SCAN's.", "The ground state's two gaps alone don't show whether spin–orbit coupling has inverted the bands.", "r²SCAN+rVV10 can choose the wrong magnetic order, or give one to a crystal that really has none."], "caution": "The crystal's structure or ground state is in some doubt; see the notes after the results.", "structure": {"cell": {"a": 7.126, "b": 12.297, "c": 7.732, "beta": 107.88}, "sites": [["Tl", "2a", 0, 0, 0], ["Tl", "4g", 0, 0.3329, 0], ["Bi", "4h", 0, 0.1667, 0.5], ["Pu", "2d", 0, 0.5, 0.5], ["S", "4i", 0.238, 0, 0.7097], ["S", "8j", 0.235, 0.3351, 0.7079]], "relaxed_in": "r²SCAN+rVV10", "starting_structure": "a calculated one from the Alexandria database"}, "values": {"band_gap_eV": 1.58, "gap_type": "indirect", "least_direct_gap_eV": 1.7, "band_gap_with_spin_orbit_eV": null}, "ground_state": {"method": "r²SCAN+rVV10", "program": "dft", "energy_above_hull_meV_per_atom": 1, "band_gap_eV": 0.68, "band_gap_with_spin_orbit_eV": 0.22, "magnetic_order": "antiferromagnetic", "kind_of_order_is_decided_in_this_method": false}, "notes_on_the_results": {"notes": ["The remaining notes are on the crystal's structure and ground state.", "The ground state's moments on plutonium are the spins alone, without the orbital moments that spin–orbit coupling brings. The real moments on plutonium, and their order, may be quite different, or they may vanish.", "The magnetic order is undecided, since the lowest states are too close to rank with confidence.", "The magnetic order is in doubt, since the runs that ranked the orders may have filled the orbitals differently."]}, "run_times": {"this_property": ["HSE06 single point with band energies (24 atoms, 12 k-points, bands at 5 k-points, spin-polarised): 14 min on 16 vCPUs (AMD EPYC).", "HSE06 single point with band energies (24 atoms, 12 k-points, bands at 5 k-points, spin-polarised): 11 min on 32 vCPUs (Intel Xeon).", "PBEsol+U single point, 2 runs (24 atoms, 4 k-points, spin-polarised): 15 to 45 s each on 4 vCPUs (Intel Xeon).", "PBEsol+U search for the lowest filling of the orbitals (24 atoms, 4 k-points, spin-polarised, light settings): 2.1 min on 4 vCPUs (Intel Xeon).", "Together these used 10 vCPU-hours."]}}